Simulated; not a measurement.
{"formula": "Ni4AmO8", "space_group": "C2/m", "property": "magnetic ground state among collinear orders", "method": {"name": "r²SCAN+U (U = 2.4 eV on Ni)", "program": "dft", "known_error": "On oxides and halides with a U in our tests, it told rightly whether a magnet has a net moment or is an antiferromagnet in 158 of 184, missed measured ordered moments by 0.3 μB on average, and gave an order to 10 of 11 that really have none."}, "notes": ["The moments are spins alone, and a site's is that within a sphere whose radius is about 0.4 of its atom's shortest bond.", "A label such as Ni2 counts that element's sites, in the structure's order.", "The values with spin–orbit coupling rest on a further run, with no atom moved and the spins started along c. All the others leave it out.", "Nearly all the compounds of Am from which the hull is built are copies of like elements' compounds, so a missing competing phase is likelier than usual.", "A partly filled 5f shell has several states in r²SCAN, and a calculation can end in one that is up to 0.1 eV per atom above the lowest, with another gap and another ranking of the magnetic orders. In our tests against measurement, r²SCAN bound trivalent americium too weakly, by about 0.8 eV for each Am atom, and tetravalent by 0.4. So it can make americium divalent where it really isn't.", "The moments on americium are the spins alone, without the orbital moment. In trivalent americium, the usual kind, the orbital moment cancels the spin, so americium may really have no moment.", "r²SCAN puts the filled 5f levels of americium too high and the empty ones too low, so the real gap may be much wider than r²SCAN's, as it was by 1.5 to 2 eV in our tests of three dioxides.", "With a U, an order of the d orbitals can distort a crystal far more than it really does."], "caution": "Some of these results are doubtful; see the notes after them.", "structure": {"cell": {"a": 10.042, "b": 5.683, "c": 6.255, "beta": 120.72}, "sites": [["Ni", "2a", 0, 0, 0], ["Ni", "2b", 0, 0.5, 0], ["Ni", "4e", 0.25, 0.25, 0], ["Am", "2c", 0, 0, 0.5], ["O", "4i", 0.2173, 0, 0.1696], ["O", "4i", 0.2608, 0, 0.8089], ["O", "8j", 0.0083, 0.2322, 0.7949]], "relaxed_in": "r²SCAN+U (U = 2.4 eV on Ni)", "starting_structure": "a guess, made by putting other elements into another crystal's structure, with its cell estimated from like compounds, by learned potentials and a fit to DFT's volumes"}, "values": {"magnetic_order": "ferromagnetic", "kind_of_order_is_decided_in_this_method": false, "net_moment_μB_per_formula_unit": 9.0, "magnetisation_T": 0.68, "site_moments_μB": {"Ni2": 1.6, "Ni3": 1.01, "Ni1": 0.06, "Am": 4.83, "O1": -0.11, "O2": -0.09, "O3": 0.05}, "with_spin_orbit": {"sizes_of_spin_moments_μB": {"Ni": {"from": 0.07, "to": 1.61}, "Am": 4.63}, "net_spin_moment_μB_per_formula_unit": 8.86}, "without_it_on_the_same_k_points": {"sizes_of_spin_moments_μB": {"Ni": {"from": 0.06, "to": 1.6}, "Am": 4.83}, "net_spin_moment_μB_per_formula_unit": 9.0}, "list_of_orders": [{"order": "parallel spins", "energy_meV_per_magnetic_atom": 0}, {"order": "spins opposed in none of the Ni3–Ni3 pairs at 2.84 Å, all of the Ni2–Ni3 pairs at 2.88 Å, all of the Am–Ni3 pairs at 3.17 Å, none of the Am–Ni2 pairs at 4.23 Å and none at 4.35 Å", "energy_meV_per_magnetic_atom": 0.9}, {"order": "spins opposed in all of the Ni3–Ni3 pairs at 2.84 Å, half of the Ni2–Ni3 pairs at 2.88 Å, half of the Am–Ni3 pairs at 3.17 Å, none of the Am–Ni2 pairs at 4.23 Å and none at 4.35 Å", "energy_meV_per_magnetic_atom": 3.7}, {"order": "spins opposed in none of the Ni3–Ni3 pairs at 2.84 Å, none of the Ni2–Ni3 pairs at 2.88 Å, all of the Am–Ni3 pairs at 3.17 Å, all of the Am–Ni2 pairs at 4.23 Å and all at 4.35 Å", "energy_meV_per_magnetic_atom": 73}]}, "ground_state": {"method": "r²SCAN+U", "program": "dft", "energy_above_hull_meV_per_atom": 122}, "notes_on_the_results": {"notes": ["By their coarse meshes of k-points, the list's energies can be several meV off.", "The crystal's relaxation began in space group R-3m with 13 atoms in the primitive cell, and didn't keep that symmetry.", "The magnetic order is undecided, since the lowest states are too close to rank with confidence. One of them has a net moment of 5.0 μB per formula unit, and the values are for another. The pairs that O bridges at over 140° are Am–O–Ni at 4.23 Å (167°) and 4.35 Å (164°).", "This is the lowest state found from 15 collinear starts. The list's distances and energies, per magnetic atom, are from rougher runs with fewer k-points, on the structure relaxed from parallel spins. With the two compared states relaxed and with the full k-points, the best other state lies 0.2 meV per magnetic atom higher. The gap depends on the order: in r²SCAN+U and on the same k-points, another state, with a net moment of 5.0 μB per formula unit, has a gap that is 0.11 eV wider. In the rougher runs, an opposed order at +0.9 meV per magnetic atom has a gap in r²SCAN+U that is 0.22 eV wider than parallel spins'. The list leaves out further states, from +16.6 up. The atoms that count as magnetic here are 3/4 of the Ni and all of the Am.", "The electrons with a U may settle in several states, and this is the lowest that a search found in this cell. The orbitals with a U have less symmetry than the starting structure, and the atoms were free to follow."]}}